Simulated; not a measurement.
{"formula": "TiMn6Ge6", "space_group": "P6/mmm", "property": "orbital make-up of the electronic states", "method": {"name": "r²SCAN, with Löwdin's projections of the states", "program": "our DFT code", "known_error": "In our tests on 61 crystals, our DFT code and VASP agreed within 0.05 eV on a centre and 1 point on a share nine times in ten, but another choice of orbitals often changes a share by 10 to 60% of itself, and typically moves a centre by 0.1 eV, or by 0.3 for an early metal's d and 0.7 for a metal's p."}, "notes": ["Our DFT code projects the states on free atoms' orbitals, made orthogonal by Löwdin's method, and our own script averages over energy, so counts and shares are approximate.", "A shell's centre is the mean energy of the middle 80% of its filled states, over all its element's atoms, and its marks are the means around their 10% and 90% points. Its count includes its share of the bonds, so a formally empty shell has one too.", "Energies are from the Fermi level, and states are counted down to −12 eV, or −17 for Ti 3d, Ge 4s and Ge 4p. A shell may have gaps between its marks, so its centre is a mean and needn't be a level. Weight in a distant band can pull a mark far out, and the centre too.", "Densities of states are of both spins, and are converged to about 5%, except beside narrow peaks and in dips. Those at the Fermi level are averaged over about 0.1 eV, so beside a steep edge they take in its tail.", "The rest of the states lies in shells that aren't named, such as most elements' outer s, or in no orbital, as between the atoms. Most metals' empty p shells aren't projected on, so their neighbours' counts and shares take in part of that weight.", "The remaining notes are on the crystal's structure and ground state.", "r²SCAN can give a metal moments that are too large, or that the real one lacks, and can choose the wrong order."], "structure": {"cell": {"a": 5.073, "c": 8.111}, "sites": [["Ti", "1a", 0, 0, 0], ["Mn", "6i", 0.5, 0, 0.2497], ["Ge", "2c", "1/3", "2/3", 0], ["Ge", "2d", "1/3", "2/3", 0.5], ["Ge", "2e", 0, 0, 0.3291]], "relaxed_in": "r²SCAN", "starting_structure": "a calculated one, made by putting other elements into a structure from the Materials Project or the Crystallography Open Database and relaxing it with the learned potential PET-OMat"}, "values": {"filled_shells": {"Ti 3d": {"electrons_per_atom": 3.0, "centre_eV": -1.74, "lower_mark_eV": -5.5, "upper_mark_eV": -0.3}, "Mn 3d": {"electrons_per_atom": 5.9, "centre_eV": -2.22, "lower_mark_eV": -4.5, "upper_mark_eV": -0.8}, "Ge 4s": {"electrons_per_atom": 1.5, "centre_eV": -9.09, "lower_mark_eV": -11.6, "upper_mark_eV": -4.2}, "Ge 4p": {"electrons_per_atom": 3.0, "centre_eV": -3.76, "lower_mark_eV": -7.7, "upper_mark_eV": -1.2}}, "states_at_the_fermi_level_per_eV_per_atom": 0.3, "mean_states_per_eV_per_atom_in_ranges_from_the_fermi_level": {"−1.5 to 0 eV": 0.87, "−0.3 to 0 eV": 0.38, "0 to 0.3 eV": 0.23, "0 to 1.5 eV": 0.59}, "shares_at_the_fermi_level_percent": {"Mn 3d": 50, "Ti 3d": 24, "Ge 4p": 19, "Ge 4s": 3, "the rest": 5}, "states_at_the_fermi_level_per_eV_per_atom_of_its_element": {"Ti 3d": 0.94, "Mn 3d": 0.33, "Ge 4s": 0.018, "Ge 4p": 0.13}}, "ground_state": {"method": "r²SCAN", "program": "our DFT code", "energy_above_hull_meV_per_atom": 31, "magnetic_order": "ferrimagnetic"}, "notes_on_the_results": {"notes": ["Within 1.5 eV of the Fermi level the density of states, per eV and atom and averaged over about 0.1 eV, is highest (1.51) at −1.40 eV. It stays above half of that from −2.78 to −0.78 eV, which reaches beyond those 1.5 eV. Within 1.5 eV of the Fermi level it is lowest (0.21) at +0.20 eV."]}, "run_times": {"this_property": ["Our DFT code, r²SCAN single point with density of states (13 atoms, 320 k-points, 1,800-point k-mesh for the density of states, spin-polarised): 36 s on 16 vCPUs (AMD EPYC)."]}}